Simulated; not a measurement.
{"formula": "YPtSb", "space_group": "F-43m", "property": "self-trapping of a carrier as a small polaron", "of": {"carrier": "electron"}, "method": {"name": "r²SCAN supercell at one k-point, searched from several distortions in PBEsol, with the carrier's self-interaction avoided by taking its energy from an orbital of the distorted, neutral cell and its forces from a run with a twentieth of it", "program": "VASP 6.6.1, with our DFT code for the permittivities", "known_error": "In 34 cases in oxides and halides, of which only three were free holes, it agreed with measurement on whether a carrier traps itself."}, "notes": ["A starting distortion around a single atom was calculated for Pt and Y, and for no other element.", "The values leave out spin–orbit coupling.", "The remaining notes are on the crystal's structure and ground state.", "The ground state's two gaps alone don't show whether spin–orbit coupling has inverted the bands.", "With spin–orbit coupling a gap in r²SCAN is usually too narrow, unless the bands are inverted, so it needn't be nearer the real one than the gap without."], "caution": "The crystal's structure or ground state is in some doubt; see the notes after the results.", "values": {"trapping_energy_eV": 0.0}, "structure": {"cell": {"a": 6.585}, "sites": [["Y", "4a", 0, 0, 0], ["Pt", "4c", 0.25, 0.25, 0.25], ["Sb", "4b", 0.5, 0.5, 0.5]], "relaxed_in": "r²SCAN", "starting_structure": "a measured one from the Crystallography Open Database"}, "ground_state": {"method": "r²SCAN", "program": "our DFT code", "energy_above_hull_meV_per_atom": 0, "magnetic_order": "none"}, "notes_on_the_results": {"notes": ["The supercell has 48 atoms, and its images lie 11.4 Å apart. In that cell, at one mean-value k-point, away from Γ, VASP relaxed two starting distortions with PBEsol, in which none bound the electron, and then the likeliest of them with r²SCAN. In r²SCAN, at that k-point, the undistorted cell's lowest empty orbital is 57% on Pt, 30% on Y and 13% on Sb, counting only what lies within spheres about the atoms, which would miss much of it if it is s-like.", "No self-trapped electron was found. From the likeliest starting structure it spread too far to count as localised in both functionals, even when the forces that it exerts on the atoms were artificially increased. So the trapping energy is given as 0. A large polaron, wider than the cell, isn't ruled out.", "The remaining notes are on the crystal's structure and ground state.", "Without spin–orbit coupling, a narrow gap in r²SCAN of a compound of Sb, Te, Hg or Tl can be too wide as well as too narrow."]}, "run_times": {"this_property": ["Our DFT code, r²SCAN single point (3 atoms, 5×5×5 k-mesh): 6 s on 4 vCPUs (AMD EPYC).", "Our DFT code, r²SCAN DFPT Γ-point phonons, permittivity and Born charges with their ground state (3 atoms, 8×8×8 k-mesh, further k-points of its own for the field's response): 38 s on 4 vCPUs (AMD EPYC)."]}}